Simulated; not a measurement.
{"formula": "Ga2AsS4", "space_group": "P4/nnc", "property": "electronic permittivity and Born charges", "method": {"name": "HSE06 perturbation theory, with the ions held, on the structure from r²SCAN", "program": "dft", "known_error": "In our tests of HSE06 on 19 crystals without moments, the electronic permittivity was typically 2% from the measured one, and at worst 35% too low."}, "notes": ["The indices and the reflectance, at normal incidence, hold well below the gap and above the vibrations, and the polarisability is by Clausius and Mossotti's relation. A single permittivity is a mean over directions, and the single index and the reflectance follow from the mean electronic permittivity. The principal indices are listed lowest first, and the birefringence is their spread.", "Tensors have x along a and y in the plane of a and b, and a Born tensor is that of the atom at its site's listed position, with a row for each direction of the field. An element's sites are numbered in the structure's order.", "The remaining notes are on the crystal's structure and ground state.", "The gap in r²SCAN is typically 20 to 30% too narrow, by our tests."], "caution": "Some of these results are doubtful; see the notes after them.", "structure": {"origin_choice": 2, "cell": {"a": 7.228, "c": 12.093}, "sites": [["Ga", "4c", 0.25, 0.75, 0.75], ["Ga", "4d", 0.25, 0.75, 0], ["As", "4e", 0.25, 0.25, 0.138], ["S", "16k", 0.0745, 0.5886, 0.6264]], "relaxed_in": "r²SCAN", "starting_structure": "a guess, made by putting other elements into another crystal's structure, and relaxing or resizing it with learned potentials"}, "values": {"electronic_permittivity": 6.82, "refractive_index": 2.61, "principal_refractive_indices": [2.457, 2.686, 2.686], "birefringence": 0.229, "reflectance_below_the_gap": 0.199, "electronic_polarisability_Å3_per_formula_unit": 24.9, "electronic_permittivity_tensor": [[7.21, 0, 0], [0, 7.21, 0], [0, 0, 6.04]], "born_charges_e": [{"site": "Ga1", "mean": 2.62, "tensor": [[3.73, 0, 0], [0, 1.06, 0], [0, 0, 3.07]]}, {"site": "Ga2", "mean": 2.94, "tensor": [[2.49, -1.22, 0], [1.22, 2.49, 0], [0, 0, 3.83]]}, {"site": "As", "mean": 3.62, "tensor": [[5.32, 1.2, 0], [-1.2, 5.32, 0], [0, 0, 0.21]]}, {"site": "S", "mean": -2.29, "tensor": [[-4.03, -0.21, 0.25], [0.14, -1.07, -0.04], [0.2, 0, -1.78]]}]}, "ground_state": {"method": "r²SCAN", "program": "dft", "energy_above_hull_meV_per_atom": 64, "magnetic_order": "none"}, "notes_on_the_results": {"notes": ["Those differ slightly, which adds to the error of any difference between the runs, and can by itself fail a check.", "The field's k-mesh was a little too coarse. So HSE06's response is corrected by two thirds of the change that r²SCAN shows from that mesh to a converged one, since HSE06's electronic permittivity changed by about that share in our tests. Uncorrected, the mean electronic permittivity is 6.63.", "The structure's stability wasn't tested in HSE06. In r²SCAN a vibration at Γ is imaginary, at 33i cm⁻¹."]}, "run_times": {"this_property": ["HSE06 single point (28 atoms, 8 k-points): 23 s on 16 vCPUs (Intel Xeon).", "HSE06 DFPT permittivity and Born charges with their ground state (28 atoms, 8 k-points): 8.7 min on 32 vCPUs (Intel Xeon).", "r²SCAN DFPT permittivity and Born charges with their ground state (28 atoms, 8 k-points): 1.9 min on 16 vCPUs (Intel Xeon).", "r²SCAN DFPT permittivity and Born charges with their ground state (28 atoms, 36 k-points, further k-points of its own for the field's response): 25 s on 16 vCPUs (AMD EPYC).", "Together these used 5.4 vCPU-hours."]}}